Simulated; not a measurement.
{"defect": "a vacancy of O", "place": "0.4 Å into the orthorhombic HfO₂ from interface 2, orthorhombic HfO₂(100) over amorphous SiO₂", "stack": "orthorhombic HfO₂(100) on amorphous SiO₂", "series": ["the O vacancy in a stack of orthorhombic HfO₂(100) on amorphous SiO₂, by its depth at interface 2, orthorhombic HfO₂(100) over amorphous SiO₂"], "model": "The clean cell has 261 atoms and is 11.3 × 11.3 Å in the plane. It repeats 13 Å of orthorhombic HfO₂ and 13 Å of amorphous SiO₂, with no vacuum. The periodic stack has 13 Å of orthorhombic HfO₂(100), at its own lattice, and 13 Å of amorphous SiO₂, with two abrupt interfaces and no hydrogen. The crystal's longest axis is normal to the interfaces, so it is polarised along them, and not across them. The glass was melted and quenched between the crystal's faces, with springs to keep the crystal whole, on the learned potential NEP89, and then annealed on the learned potential PET-MAD, while a restraint kept the layers from polarising along the normal. This one was chosen from 8 that r²SCAN relaxed, by their energies, gaps, built-in fields and odd coordinations. r²SCAN aged it by keeping whichever of 210 local disturbances lowered it, and relaxed its atoms and its period. It is one model of many possible local structures.", "method": "Plane-wave PAW DFT in our DFT code, with waves that fade out about a cutoff of 510 eV and end at 561, the one k-point (¼, ¼, ¼) and 0.01 eV of Gaussian smearing. The meta-GGA r²SCAN and the screened hybrid HSE06 each relaxed all the atoms, at a fixed lattice. The learned potential PET-MAD, which knows no charge, relaxed 34 starts near this site and proposed 4 forms. Rough neutral single points, and then the relaxed states' orbitals, suggested which charges could be stable with the Fermi level between about -0.4 and 7.1 eV on HSE06's scale below. No charge past ±4 was tried, nor past ±2 in a cell that differs from the clean one only by an O atom or an added H. r²SCAN relaxed the likeliest forms, and some that were built by rule, with the charge +2, +1, 0, −1 or −2. In each charge that it held, it also relaxed any new form among the lowest two that another learned potential found from those forms and 32 or more distortions. That search had two rounds, whose starts and forms are counted together, repeats included. The second had more and other distortions, and handed up to twice as many forms to r²SCAN. HSE06 relaxed the lowest of them and further starts, with the charge +2, +1, 0, −1 or −2. Each charge's lowest state was then solved again, in every functional, with a free spin and a search for lower electronic states. A charge counts only if it stays at the defect. Its periodic images are removed by this study's own solution of Komsa and Pasquarello's model, with a Gaussian charge and a fitted dipole between layers of calculated permittivity, lined up at the far atoms. As a check, HSE06 relaxed each state again in a cell of twice the area, without that search. A layer's band edges are calculated apart, in the same functional on a k-mesh, and lined up by the potential at its inner atoms. They are the bulk material's, and lack a thin layer's confinement, though a monolayer's are those of the lone sheet. A crystal's have r²SCAN's shift from spin–orbit coupling, which nothing else has, and a glass's lie in the tails of its bands. No energy has vibrations or temperature.", "known_errors": "Against 10 measured levels of dangling bonds at Si and SiC under SiO₂, HSE06 was 0.58 eV off on average (28% of the gap). That failed our check, as it did no better between like cases than predicting no change. On Si its +1/0 levels were on average 0.31 eV too low (28%), and its 0/−1 levels 0.13 eV too high (12%). On SiC those of a C adatom over a second-layer C, which may not be the measured centre, were 2.01 eV too high (62%). Against 46 measured levels of main-group defects in bulk crystals, placed in the middle of such stacks' channels, HSE06 gave a value for 43, and was 0.13 eV off on average (7% of the gap). That missed our marks, but beat predicting no change between like cases. Against 24 measured levels of transition metals placed likewise, HSE06 was 0.18 eV off on average (13% of the gap). That passed our check. Against 9 measured levels in insulators, which are less surely assigned, HSE06 gave a value for 7, and was 0.54 eV off on average (8% of the insulator's calculated gap), mostly too low. That missed our marks, but beat predicting no change between like cases. Against 36 measured valence offsets at insulators, HSE06 was 0.73 eV off on average (36% of their size), mostly too low. That missed our marks, but beat predicting no change between like cases. HSE06's isotropic hyperfine couplings were a median of 22% from 9 measured ones. That missed our marks, but beat predicting no change between like cases. This stack's HSE06 barrier for holes from orthorhombic HfO₂ into amorphous SiO₂, as a mean over its interfaces, is 0.52 eV (52%) under the median of 2 laboratories' measurements. A 4×4 k-mesh moved r²SCAN's formation energies of seven defects by up to 0.03 eV (about 1%) in a stack on Si that is 12 Å wide, and a Si vacancy's by 0.18 eV (about 5%) in one of 11 Å. The search for forms had one round unless the method says two, and it can miss a lower one, above all in a glass. After one round, a harder search put some charge over 0.1 eV lower in r²SCAN in 18 of 70 random defects, by 0.55 eV on average (19% of those formation energies) and up to 1.3. After two, a third round did so in 8 of 50 others, by 0.47 eV on average (23% of those formation energies) and up to 1.0. A state with fewer than two unpaired electrons had our DFT code's light search for lower electronic states, and its standard one lowered none of 180 such states. In 139 defects, VASP's r²SCAN levels on the same structures differed by 0.02 eV on average (0.8% of the first layer's HSE06 gap).", "notes": ["In charge +1 the atoms ended in different forms in HSE06 and r²SCAN, so part of their difference is one of structure."], "conventions": "Edges, levels and orbitals count from each functional's own valence edge of orthorhombic HfO₂, where that layer comes nearest to the defect. A formation energy has the Fermi level there, and exchanges atoms with O₂ molecules. Atoms keep their numbers in the clean stack. The near atoms' places count from the defect's centre, with z across the layers. Each is at its periodic image nearest that, so a bond may cross the cell's edge. An IAO charge is an atom's charge in our DFT code's intrinsic atomic orbitals. A distortion includes any shift of whole layers against each other, which so small a cell can exaggerate.", "the_site_in_the_clean_stack_in_HSE06": {"atoms": [{"atom": "O136", "bonds_angstrom": ["Hf 1.929", "Hf 1.947"], "bond_angles_degrees": [118.4], "iao_charge": -0.7}], "distances_between_its_neighbours_angstrom": [3.33]}, "band_edges_eV": {"HSE06": {"orthorhombic HfO₂": {"valence": 0.0, "conduction": 6.03}, "amorphous SiO₂": {"valence": -0.42, "conduction": 7.05}}, "HISS": {"orthorhombic HfO₂": {"valence": 0.0, "conduction": 6.91}, "amorphous SiO₂": {"valence": -0.45, "conduction": 8.09}}, "TASK": {"orthorhombic HfO₂": {"valence": 0.0, "conduction": 5.81}, "amorphous SiO₂": {"valence": -0.4, "conduction": 8.1}}, "r²SCAN": {"orthorhombic HfO₂": {"valence": 0.0, "conduction": 4.89}, "amorphous SiO₂": {"valence": -0.34, "conduction": 6.02}}, "G₀W₀ from HSE06, in the bulk crystal, on HSE06's scale, with no like correction to the defect's levels": {"known_error": "G₀W₀'s edges aren't shown to be better than the hybrids'. It has no vertex terms or vibrations, its gap of Si is 1.41 eV, or 26% over the 1.12 measured at room temperature, and a start from r²SCAN made seven crystals' gaps 6 to 15% narrower.", "orthorhombic HfO₂": {"valence": -0.82, "conduction": 6.08}}}, "lowest held charges as the Fermi level rises through the gap of orthorhombic HfO₂": {"HSE06": ["+2", "0", "−2"], "HISS": ["+2", "0", "−2"], "TASK": ["+2", "0", "−2"], "r²SCAN": ["+2", "0", "−2"]}, "charge_transition_levels": [{"charges": "+2/+1", "eV": {"HSE06": 4.7, "HISS": 5.31, "TASK": 4.25, "r²SCAN": 3.85}, "against orthorhombic HfO₂": {"in the gap": ["HSE06", "HISS", "TASK", "r²SCAN"]}, "in_HSE06": {"both_charges_can_be_the_lowest": false, "mass_weighted_distortion_angstrom_root_u": 15.2, "note": "The two charges differ in their bonds, so the distortion and any relaxation energy include that rebonding, which may have a barrier.", "from the edges of orthorhombic HfO₂, eV": {"over_valence": 4.7, "under_conduction": 1.33}, "from the edges of amorphous SiO₂, eV": {"over_valence": 5.12, "under_conduction": 2.35}, "at the fixed atoms of charge +2": {"vertical_level_eV": 5.86, "relaxation_energy_eV": 1.16}, "at the fixed atoms of charge +1": {"vertical_level_eV": 2.51, "relaxation_energy_eV": 2.19}, "eV in a cell of twice the area": 4.66}}, {"charges": "+2/0", "eV": {"HSE06": 4.64, "HISS": 5.29, "TASK": 4.19, "r²SCAN": 3.84}, "against orthorhombic HfO₂": {"in the gap": ["HSE06", "HISS", "TASK", "r²SCAN"]}, "in_HSE06": {"both_charges_can_be_the_lowest": true, "mass_weighted_distortion_angstrom_root_u": 17.3, "note": "The two charges differ in their bonds, so the distortion and any relaxation energy include that rebonding, which may have a barrier.", "from the edges of orthorhombic HfO₂, eV": {"over_valence": 4.64, "under_conduction": 1.39}, "from the edges of amorphous SiO₂, eV": {"over_valence": 5.06, "under_conduction": 2.41}, "eV in a cell of twice the area": 4.62}}, {"charges": "+1/0", "eV": {"HSE06": 4.58, "HISS": 5.27, "TASK": 4.12, "r²SCAN": 3.83}, "against orthorhombic HfO₂": {"in the gap": ["HSE06", "HISS", "TASK", "r²SCAN"]}, "in_HSE06": {"both_charges_can_be_the_lowest": false, "mass_weighted_distortion_angstrom_root_u": 4.5, "from the edges of orthorhombic HfO₂, eV": {"over_valence": 4.58, "under_conduction": 1.45}, "from the edges of amorphous SiO₂, eV": {"over_valence": 5.0, "under_conduction": 2.47}, "at the fixed atoms of charge +1": {"vertical_level_eV": 5.7, "relaxation_energy_eV": 1.11}, "at the fixed atoms of charge 0": {"vertical_level_eV": 3.41, "relaxation_energy_eV": 1.17}, "eV in a cell of twice the area": 4.58}}, {"charges": "0/−1", "eV": {"HSE06": 5.42, "HISS": 6.18, "TASK": 5.1, "r²SCAN": 4.55}, "against orthorhombic HfO₂": {"in the gap": ["HSE06", "HISS", "TASK", "r²SCAN"]}, "in_HSE06": {"both_charges_can_be_the_lowest": false, "mass_weighted_distortion_angstrom_root_u": 6.2, "note": "The two charges differ in their bonds, so the distortion and any relaxation energy include that rebonding, which may have a barrier.", "from the edges of orthorhombic HfO₂, eV": {"over_valence": 5.42, "under_conduction": 0.61}, "from the edges of amorphous SiO₂, eV": {"over_valence": 5.84, "under_conduction": 1.63}, "at the fixed atoms of charge 0": {"vertical_level_eV": 6.1}, "at the fixed atoms of charge −1": {"vertical_level_eV": 4.42, "relaxation_energy_eV": 1.0}, "eV in a cell of twice the area": 5.41}}, {"charges": "0/−2", "eV": {"HSE06": 5.3, "HISS": 6.09, "TASK": 4.97, "r²SCAN": 4.45}, "against orthorhombic HfO₂": {"in the gap": ["HSE06", "HISS", "TASK", "r²SCAN"]}, "in_HSE06": {"both_charges_can_be_the_lowest": true, "mass_weighted_distortion_angstrom_root_u": 9.8, "note": "The two charges differ in their bonds, so the distortion and any relaxation energy include that rebonding, which may have a barrier.", "from the edges of orthorhombic HfO₂, eV": {"over_valence": 5.3, "under_conduction": 0.74}, "from the edges of amorphous SiO₂, eV": {"over_valence": 5.72, "under_conduction": 1.76}, "eV in a cell of twice the area": 5.27}}, {"charges": "−1/−2", "eV": {"HSE06": 5.17, "HISS": 5.99, "TASK": 4.83, "r²SCAN": 4.36}, "against orthorhombic HfO₂": {"in the gap": ["HSE06", "HISS", "TASK", "r²SCAN"]}, "in_HSE06": {"both_charges_can_be_the_lowest": false, "mass_weighted_distortion_angstrom_root_u": 6.2, "note": "The two charges differ in their bonds, so the distortion and any relaxation energy include that rebonding, which may have a barrier.", "from the edges of orthorhombic HfO₂, eV": {"over_valence": 5.17, "under_conduction": 0.86}, "from the edges of amorphous SiO₂, eV": {"over_valence": 5.59, "under_conduction": 1.88}, "at the fixed atoms of charge −2": {"vertical_level_eV": 4.37, "relaxation_energy_eV": 0.79}, "eV in a cell of twice the area": 5.13}}], "U = E(q+1) + E(q−1) − 2E(q), in eV, by q": {"+1": {"HSE06": -0.12, "HISS": -0.05, "TASK": -0.12, "r²SCAN": -0.01}, "0": {"HSE06": 0.84, "HISS": 0.92, "TASK": 0.98, "r²SCAN": 0.71}, "−1": {"HSE06": -0.25, "HISS": -0.19, "TASK": -0.27, "r²SCAN": -0.19}}, "charge_states": [{"charge": "+2", "formation_energy_eV": {"HSE06": -2.81, "HISS": -3.8, "r²SCAN": -0.96}, "in_HSE06": {"net_spin_moment_mu_B": 0, "atoms": [{"atom": "Hf8", "bonds_angstrom": {"O110": 2.045, "O122": 2.056, "O93": 2.059, "O111": 2.094, "O227": 2.148, "O261": 2.227}, "iao_charge": 1.61, "iao_charge_in_the_clean_stack": 1.55}, {"atom": "Hf3", "bonds_angstrom": {"O216": 1.974, "O129": 2.016, "O114": 2.071, "O102": 2.127, "O139": 2.159, "O230": 2.246, "O93": 2.642}, "iao_charge": 1.55, "iao_charge_in_the_clean_stack": 1.54}, {"atom": "Hf9", "bonds_angstrom": {"O248": 2.053, "O123": 2.057, "O188": 2.141, "O102": 2.174, "O112": 2.176, "O91": 2.206, "O230": 2.255}, "iao_charge": 1.63, "iao_charge_in_the_clean_stack": 1.64}, {"atom": "O139", "bonds_angstrom": {"Si158": 1.618, "Hf7": 2.154, "Hf3": 2.159}, "bond_angles_degrees": [101.9, 108.9, 140.0], "iao_charge": -0.84, "iao_charge_in_the_clean_stack": -0.87}, {"atom": "Hf10", "bonds_angstrom": {"O125": 2.056, "O203": 2.06, "O143": 2.087, "O150": 2.135, "O109": 2.231, "O95": 2.248, "O114": 2.353}, "iao_charge": 1.62, "iao_charge_in_the_clean_stack": 1.65}, {"atom": "O216", "bonds_angstrom": {"Si153": 1.637, "Hf3": 1.974}, "bond_angles_degrees": [100.4], "iao_charge": -0.85, "iao_charge_in_the_clean_stack": -0.85}], "distances_across_the_defect_angstrom": {"Hf8–Hf3": 3.82}, "new_bonds_angstrom": {"Hf3–O230": 2.25, "Hf7–O139": 2.15}, "broken_bonds_angstrom": {"Hf9–O139": 3.51, "Hf10–O216": 3.49}, "largest_move_of_a_host_atom_angstrom": {"within 5 Å": 1.56, "beyond": 0.61}, "localised_orbitals": [{"eV": 5.59, "spin": "both", "filling": 0.0, "share_on_the_near_atoms": 0.46, "largest_shares": {"Hf8": 0.2, "Hf4": 0.06, "Hf13": 0.05, "Hf2": 0.04}}], "included_correction_for_periodic_images_eV": 0.11, "near_atoms_angstrom": {"O216": [-0.73, 1.1, -0.78], "Hf8": [1.03, -1.53, 1.09], "Hf3": [-0.19, 2.08, 0.84], "O93": [0.24, -0.08, 2.31], "O227": [2.3, -0.79, -0.49], "O208": [-1.38, -2.19, -1.17], "O129": [1.71, 1.78, 1.45], "O122": [-0.73, -2.54, 1.42], "O114": [-1.9, 1.48, 1.85], "O143": [-2.97, -0.52, -0.65], "Si153": [-1.42, 2.31, -1.64], "Si151": [-2.27, -1.18, -2.06], "Hf4": [-2.52, -2.3, 0.54], "O139": [1.25, 3.21, -0.3], "O111": [2.75, -0.88, 2.09], "O198": [-1.52, -0.36, -3.25], "O261": [1.82, -3.18, -0.19], "O109": [-2.93, -0.79, 2.07], "O230": [-1.36, 3.48, -0.46], "Hf10": [-3.85, 0.76, 0.75], "O110": [1.5, -3.06, 2.36], "O102": [-0.65, 3.71, 2.12], "Hf7": [3.14, 3.19, 0.73], "Si158": [1.35, 4.58, -1.15], "O203": [-4.42, 2.58, -0.03], "O248": [-2.48, -4.58, -0.2], "O95": [-4.24, 2.04, 2.56], "O123": [-3.03, 4.37, 1.43], "O150": [-5.47, 0.57, -0.62], "Hf9": [-1.32, 5.33, 0.83], "O125": [-5.33, -0.44, 1.52], "O188": [0.28, -5.63, -0.5], "O112": [0.3, -5.3, 2.05], "O91": [-1.96, -4.76, 2.57]}}, "change of HSE06's formation energy in a cell of twice the area, eV": 0.04, "higher_forms_without_the_electronic_search": {"HSE06": [{"eV_higher": 0.08, "net_spin_moment_mu_B": 0, "new_bonds_angstrom": {"Hf3–O230": 2.25, "Hf7–O139": 2.13, "Hf8–O129": 2.19}, "broken_bonds_angstrom": {"Hf3–O93": 3.49, "Hf7–O129": 3.34, "Hf9–O139": 3.54, "Hf10–O216": 3.44}}], "r²SCAN": [{"eV_higher": 0.06, "net_spin_moment_mu_B": 0, "new_bonds_angstrom": {"Hf3–O230": 2.26, "Hf7–O139": 2.13, "Hf8–O129": 2.19}, "broken_bonds_angstrom": {"Hf3–O93": 3.48, "Hf7–O129": 3.34, "Hf9–O139": 3.54, "Hf10–O216": 3.46}}, {"eV_higher": 0.53, "net_spin_moment_mu_B": 0}]}}, {"charge": "+1", "formation_energy_eV": {"HSE06": 1.89, "HISS": 1.52, "r²SCAN": 2.89}, "in_HSE06": {"net_spin_moment_mu_B": 1, "atoms": [{"atom": "Hf8", "bonds_angstrom": {"O122": 2.058, "O111": 2.093, "O93": 2.128, "O227": 2.178, "O110": 2.206, "O261": 2.244}, "iao_charge": 1.41, "iao_charge_in_the_clean_stack": 1.55}, {"atom": "Hf3", "bonds_angstrom": {"O114": 1.988, "O129": 2.024, "O216": 2.051, "O139": 2.083, "O102": 2.242, "O93": 2.404}, "iao_charge": 1.4, "iao_charge_in_the_clean_stack": 1.54}], "distances_across_the_defect_angstrom": {"Hf8–Hf3": 3.44}, "largest_move_of_a_host_atom_angstrom": {"within 5 Å": 0.26, "beyond": 0.12}, "hirshfeld_spins": {"Hf8": 0.39, "Hf3": 0.34}, "hyperfine_couplings_MHz": [{"atom": "Hf8", "isotope": "Hf-177", "isotropic": 259.7, "principal_values": [240.6, 247.4, 291.1]}, {"atom": "Hf3", "isotope": "Hf-177", "isotropic": 261.3, "principal_values": [245.8, 251.0, 287.1]}, {"atom": "O93", "isotope": "O-17", "isotropic": -24.3, "principal_values": [-36.5, -18.3, -18.1]}, {"atom": "O227", "isotope": "O-17", "isotropic": -14.9, "principal_values": [-17.5, -13.8, -13.4]}], "localised_orbitals": [{"eV": 3.07, "spin": "up", "filling": 1.0, "share_on_the_near_atoms": 0.89, "largest_shares": {"Hf8": 0.32, "Hf3": 0.27, "O93": 0.09, "O227": 0.05}}, {"eV": 5.31, "spin": "down", "filling": 0.0, "share_on_the_near_atoms": 0.81, "largest_shares": {"Hf8": 0.27, "Hf3": 0.24, "O93": 0.07}}, {"eV": 5.68, "spin": "up", "filling": 0.0, "share_on_the_near_atoms": 0.67, "largest_shares": {"Hf8": 0.29, "Hf3": 0.08, "O122": 0.05}}, {"eV": 5.94, "spin": "up", "filling": 0.0, "share_on_the_near_atoms": 0.35, "largest_shares": {"Hf8": 0.15, "Hf12": 0.05, "Hf3": 0.05, "Hf2": 0.04}}], "included_correction_for_periodic_images_eV": 0.04, "near_atoms_angstrom": {"Hf8": [1.06, -1.38, 0.99], "Hf3": [-0.22, 1.81, 1.0], "O93": [0.37, -0.01, 2.46], "O216": [-1.78, 1.71, -0.33], "O227": [2.43, -0.72, -0.58], "O122": [-0.64, -2.47, 1.38], "O129": [1.75, 2.02, 1.42], "O208": [-1.46, -2.34, -1.25], "O143": [-2.99, -0.6, -0.74], "O114": [-1.77, 1.42, 2.18], "Si151": [-2.33, -1.3, -2.12], "Hf4": [-2.47, -2.33, 0.53], "O139": [0.17, 3.47, -0.2], "O111": [2.79, -0.82, 2.02], "O109": [-2.86, -0.78, 2.03], "O198": [-1.51, -0.46, -3.24], "O261": [1.85, -3.09, -0.24], "O110": [1.57, -3.08, 2.3], "O102": [-0.67, 3.66, 2.18]}}, "change of HSE06's formation energy in a cell of twice the area, eV": 0.0, "higher_forms_without_the_electronic_search": {"r²SCAN": [{"eV_higher": 0.05, "net_spin_moment_mu_B": 1, "new_bonds_angstrom": {"Hf3–O230": 2.32, "Hf7–O139": 2.14, "Hf8–O129": 2.28}, "broken_bonds_angstrom": {"Hf3–O93": 3.45, "Hf7–O129": 3.18, "Hf9–O139": 3.48, "Hf10–O216": 3.6}}]}}, {"charge": "0", "formation_energy_eV": {"HSE06": 6.48, "HISS": 6.78, "r²SCAN": 6.72}, "in_HSE06": {"net_spin_moment_mu_B": 0, "atoms": [{"atom": "Hf8", "bonds_angstrom": {"O122": 2.072, "O111": 2.133, "O93": 2.139, "O227": 2.202, "O261": 2.294, "O110": 2.375}, "iao_charge": 1.25, "iao_charge_in_the_clean_stack": 1.55}, {"atom": "Hf3", "bonds_angstrom": {"O114": 1.988, "O129": 2.04, "O216": 2.068, "O139": 2.134, "O93": 2.424, "O102": 2.648}, "iao_charge": 1.2, "iao_charge_in_the_clean_stack": 1.54}], "distances_across_the_defect_angstrom": {"Hf8–Hf3": 3.14}, "largest_move_of_a_host_atom_angstrom": {"within 5 Å": 0.19, "beyond": 0.07}, "localised_orbitals": [{"eV": 3.9, "spin": "both", "filling": 1.0, "share_on_the_near_atoms": 0.92, "largest_shares": {"Hf3": 0.35, "Hf8": 0.33, "O93": 0.05}}, {"eV": 5.94, "spin": "both", "filling": 0.0, "share_on_the_near_atoms": 0.63, "largest_shares": {"Hf8": 0.2, "Hf3": 0.11, "Hf4": 0.06, "O122": 0.04}}], "included_correction_for_periodic_images_eV": 0.0, "near_atoms_angstrom": {"Hf3": [-0.19, 1.6, 0.88], "Hf8": [1.02, -1.3, 0.91], "O216": [-1.87, 1.72, -0.31], "O93": [0.41, -0.06, 2.55], "O227": [2.48, -0.72, -0.63], "O122": [-0.62, -2.48, 1.36], "O129": [1.71, 2.05, 1.47], "O208": [-1.51, -2.37, -1.29], "O114": [-1.66, 1.44, 2.21], "O143": [-3.02, -0.6, -0.77], "Hf4": [-2.45, -2.31, 0.53], "O139": [0.14, 3.41, -0.19], "Si151": [-2.35, -1.31, -2.13], "O111": [2.79, -0.8, 1.99], "O109": [-2.86, -0.74, 2.02], "O261": [1.83, -3.07, -0.29], "O198": [-1.51, -0.48, -3.25], "O110": [1.61, -3.12, 2.3], "O102": [-0.72, 3.8, 2.26]}}, "change of HSE06's formation energy in a cell of twice the area, eV": 0.0}, {"charge": "−1", "formation_energy_eV": {"HSE06": 11.9, "HISS": 12.97, "r²SCAN": 11.27}, "in_HSE06": {"net_spin_moment_mu_B": 1, "atoms": [{"atom": "Hf8", "bonds_angstrom": {"O122": 2.123, "O93": 2.155, "O227": 2.212, "O111": 2.229, "O110": 2.366, "O261": 2.385}, "iao_charge": 1.06, "iao_charge_in_the_clean_stack": 1.55}, {"atom": "Hf3", "bonds_angstrom": {"O114": 2.025, "O139": 2.055, "O129": 2.087, "O216": 2.091, "O93": 2.478, "O102": 2.814}, "iao_charge": 1.13, "iao_charge_in_the_clean_stack": 1.54}, {"atom": "Hf9", "bonds_angstrom": {"O248": 2.057, "O123": 2.079, "O102": 2.123, "O188": 2.127, "O230": 2.135, "O91": 2.264, "O112": 2.282}, "iao_charge": 1.62, "iao_charge_in_the_clean_stack": 1.64}, {"atom": "O139", "bonds_angstrom": {"Si158": 1.59, "Hf3": 2.055}, "bond_angles_degrees": [162.2], "iao_charge": -0.9, "iao_charge_in_the_clean_stack": -0.87}], "distances_across_the_defect_angstrom": {"Hf8–Hf3": 3.01}, "broken_bonds_angstrom": {"Hf9–O139": 3.16}, "largest_move_of_a_host_atom_angstrom": {"within 5 Å": 0.68, "beyond": 0.31}, "hirshfeld_spins": {"Hf8": 0.35, "Hf3": 0.18, "Hf4": 0.11}, "hyperfine_couplings_MHz": [{"atom": "Hf8", "isotope": "Hf-177", "isotropic": -25.6, "principal_values": [-40.6, -30.9, -5.3]}, {"atom": "Hf3", "isotope": "Hf-177", "isotropic": 10.5, "principal_values": [1.6, 7.1, 22.9]}, {"atom": "O129", "isotope": "O-17", "isotropic": -8.6, "principal_values": [-16.8, -4.5, -4.3]}, {"atom": "Hf4", "isotope": "Hf-177", "isotropic": 8.3, "principal_values": [4.0, 6.5, 14.5]}], "localised_orbitals": [{"eV": 3.97, "spin": "up", "filling": 1.0, "share_on_the_near_atoms": 0.92, "largest_shares": {"Hf3": 0.35, "Hf8": 0.32, "O93": 0.05}}, {"eV": 4.34, "spin": "down", "filling": 1.0, "share_on_the_near_atoms": 0.92, "largest_shares": {"Hf3": 0.36, "Hf8": 0.33}}, {"eV": 4.85, "spin": "up", "filling": 1.0, "share_on_the_near_atoms": 0.87, "largest_shares": {"Hf8": 0.3, "Hf3": 0.15, "Hf4": 0.1, "O122": 0.06}}, {"eV": 6.14, "spin": "down", "filling": 0.0, "share_on_the_near_atoms": 0.47, "largest_shares": {"Hf8": 0.11, "Hf3": 0.1, "Hf12": 0.06, "Hf1": 0.05}}], "included_correction_for_periodic_images_eV": 0.04, "near_atoms_angstrom": {"Hf3": [-0.11, 1.46, 0.83], "Hf8": [0.99, -1.34, 0.91], "O216": [-1.86, 1.69, -0.29], "O93": [0.44, -0.15, 2.63], "O227": [2.47, -0.81, -0.64], "O139": [0.43, 2.98, -0.45], "O122": [-0.62, -2.65, 1.37], "O114": [-1.55, 1.47, 2.26], "O208": [-1.55, -2.36, -1.37], "O129": [1.66, 2.2, 1.65], "O143": [-3.07, -0.55, -0.85], "Hf4": [-2.37, -2.21, 0.51], "Si151": [-2.4, -1.27, -2.18], "O109": [-2.88, -0.69, 2.02], "O111": [2.85, -0.83, 2.04], "O198": [-1.56, -0.45, -3.3], "O261": [1.85, -3.2, -0.3], "O110": [1.64, -3.13, 2.32], "O102": [-0.72, 3.83, 2.22], "Si158": [1.04, 4.33, -1.02], "O230": [-1.99, 4.23, -0.95], "O248": [-2.44, -4.46, -0.05], "O123": [-3.04, 4.31, 1.5], "Hf9": [-1.34, 5.28, 0.8], "O188": [0.24, -5.62, -0.51], "O112": [0.4, -5.34, 2.03], "O91": [-1.89, -4.77, 2.61]}}, "change of HSE06's formation energy in a cell of twice the area, eV": -0.02}, {"charge": "−2", "formation_energy_eV": {"HSE06": 17.07, "HISS": 18.96, "r²SCAN": 15.63}, "in_HSE06": {"net_spin_moment_mu_B": 0, "atoms": [{"atom": "Hf8", "bonds_angstrom": {"O93": 2.113, "O122": 2.156, "O227": 2.194, "O111": 2.208, "O110": 2.429, "O261": 2.458, "Hf3": 3.01}, "iao_charge": 1.01, "iao_charge_in_the_clean_stack": 1.55}, {"atom": "Hf3", "bonds_angstrom": {"O139": 2.031, "O114": 2.035, "O216": 2.103, "O129": 2.18, "O93": 2.674, "O102": 2.764, "Hf8": 3.01}, "iao_charge": 1.06, "iao_charge_in_the_clean_stack": 1.54}, {"atom": "Hf9", "bonds_angstrom": {"O248": 2.063, "O123": 2.09, "O102": 2.097, "O188": 2.124, "O230": 2.144, "O112": 2.222, "O91": 2.241}, "iao_charge": 1.61, "iao_charge_in_the_clean_stack": 1.64}, {"atom": "O139", "bonds_angstrom": {"Si158": 1.598, "Hf3": 2.031}, "bond_angles_degrees": [158.9], "iao_charge": -0.89, "iao_charge_in_the_clean_stack": -0.87}], "distances_across_the_defect_angstrom": {"Hf8–Hf3": 3.01}, "new_bonds_angstrom": {"Hf18–O129": 2.24}, "broken_bonds_angstrom": {"Hf9–O139": 3.33}, "largest_move_of_a_host_atom_angstrom": {"within 5 Å": 0.83, "beyond": 0.34}, "localised_orbitals": [{"eV": 4.22, "spin": "both", "filling": 1.0, "share_on_the_near_atoms": 0.78, "largest_shares": {"Hf3": 0.29, "Hf8": 0.26, "Hf12": 0.06, "O93": 0.06}}, {"eV": 4.77, "spin": "both", "filling": 1.0, "share_on_the_near_atoms": 0.75, "largest_shares": {"Hf8": 0.25, "Hf3": 0.2, "Hf12": 0.09, "Hf4": 0.04}}], "included_correction_for_periodic_images_eV": 0.08, "near_atoms_angstrom": {"Hf3": [-0.03, 1.54, 0.87], "Hf8": [1.05, -1.27, 0.97], "O216": [-1.81, 1.69, -0.25], "O227": [2.45, -0.82, -0.66], "O93": [0.45, -0.3, 2.75], "O122": [-0.61, -2.57, 1.37], "O139": [0.62, 2.93, -0.47], "O114": [-1.45, 1.47, 2.32], "O208": [-1.55, -2.32, -1.37], "O143": [-3.07, -0.53, -0.85], "Hf4": [-2.37, -2.2, 0.52], "Si151": [-2.4, -1.24, -2.17], "O109": [-2.89, -0.66, 2.0], "O129": [1.52, 2.62, 1.95], "O198": [-1.57, -0.42, -3.31], "O111": [2.93, -0.95, 2.09], "O261": [1.86, -3.22, -0.28], "O110": [1.64, -3.18, 2.35], "O102": [-0.78, 3.85, 2.2], "Si158": [1.09, 4.35, -1.04], "O230": [-1.93, 4.2, -0.95], "O248": [-2.44, -4.44, -0.07], "O123": [-3.06, 4.31, 1.48], "Hf9": [-1.35, 5.3, 0.8], "O188": [0.23, -5.65, -0.51], "O91": [-1.91, -4.74, 2.58], "O112": [0.36, -5.36, 1.99]}}, "change of HSE06's formation energy in a cell of twice the area, eV": -0.05, "higher_forms_without_the_electronic_search": {"r²SCAN": [{"eV_higher": 0.34, "net_spin_moment_mu_B": 0, "new_bonds_angstrom": {"Hf9–O122": 2.79}, "broken_bonds_angstrom": {"Hf9–O139": 3.2, "Hf19–O76": 3.21}}]}}], "to_add_to_HSE06's_formation_energies_eV": {"with O from orthorhombic HfO₂ that is in equilibrium with the element Hf": -5.42}, "agreement_of_the_functionals": {"formation_energies_of_one_sign": "5 of 5"}, "run_times": ["r²SCAN relaxation in our DFT code, 21 runs (260 to 261 atoms): 95 to 1,343 s each on 16 vCPUs (AMD EPYC, AMD EPYC 9755, Intel Xeon, Intel Xeon 6975P-C, Intel Xeon Platinum 8488C).", "search of the defect's forms with the learned potential PET-MAD, 2 runs (260 atoms): 180 to 298 s each on 16 vCPUs (AMD EPYC).", "r²SCAN single point with a search for lower states in our DFT code, 6 runs (260 to 261 atoms): 261 to 2,384 s each on 16 vCPUs (AMD EPYC, AMD EPYC 9R45, Intel Xeon).", "r²SCAN rough single points on the proposed forms in our DFT code (260 atoms): 206 s on 16 vCPUs (Intel Xeon).", "relaxations with a learned potential, and not DFT, 10 runs (260 atoms): 4 to 16 s each on one shared H100.", "HSE06 relaxation in our DFT code, 8 runs (260 to 261 atoms): 481 to 1,796 s each on 32 vCPUs (AMD EPYC, AMD EPYC 9755).", "HSE06 single point with a search for lower states in our DFT code (261 atoms): 63 s on one H200.", "HSE06 relaxation in our DFT code, 6 runs (260 to 521 atoms): 41 to 242 s each on one H100.", "HSE06 single point with a search for lower states in our DFT code, 6 runs (260 atoms): 1,266 to 5,200 s each on 32 vCPUs (AMD EPYC, Intel Xeon).", "HISS single point with a search for lower states in our DFT code, 5 runs (260 atoms): 71 to 119 s each on one H100.", "HISS single point with a search for lower states in our DFT code (261 atoms): 75 s on one H200.", "TASK single point with a search for lower states in our DFT code, 5 runs (260 to 261 atoms): 414 to 1,057 s each on 16 vCPUs (AMD EPYC, Intel Xeon, Intel Xeon 6975P-C).", "TASK single point with a search for lower states in our DFT code (260 atoms): 23 s on one H100.", "HSE06 single point with a search for lower states in our DFT code, 7 runs (260 atoms): 54 to 207 s each on one H100.", "HSE06 relaxation in our DFT code (522 atoms): 42 s on one H200."]}